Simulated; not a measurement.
{"formula": "AgGaMo2O8", "space_group": "P-3m1", "property": "spin–orbit splittings at the band edges", "method": {"name": "r²SCAN with spin–orbit coupling", "program": "dft", "known_error": "In our tests on 11 semiconductors with no atom heavier than tellurium, r²SCAN's split-off energies were typically 5% under the measured ones (in Carrier and Wei, arXiv:cond-mat/0403409), while its gaps are usually too narrow, and its spin splittings have had only one test against measurement (Sakano et al., arXiv:1205.3005)."}, "notes": ["The bands, and so the gap, were made self-consistent with spin–orbit coupling, with no atom moved.", "The crystal has an inversion, which with time reversal keeps every level twofold, so no band's spins are split.", "Coordinates of k are in the reciprocal axes of the conventional cell.", "The remaining notes are on the crystal's structure and ground state.", "r²SCAN puts Cu's and Ag's filled d levels too high, so such a compound's gap is typically 0.8 to 1.5 eV too narrow, and can close."], "structure": {"cell": {"a": 5.637, "c": 6.365}, "sites": [["Ag", "1a", 0, 0, 0], ["Ga", "1b", 0, 0, 0.5], ["Mo", "2d", "1/3", "2/3", 0.2273], ["O", "2d", "1/3", "2/3", 0.9581], ["O", "6i", 0.1598, 0.8402, 0.3153]], "relaxed_in": "r²SCAN", "starting_structure": "a calculated one from the Alexandria database"}, "values": {"r²SCAN_gap_without_the_coupling_eV": 3.37, "r²SCAN_gap_with_the_coupling_eV": 3.29, "valence_top_at": "near k = (0.25, 0, 0)", "conduction_bottom_at": "near k = (0, 0.42, 0.33)", "valence_spin_splitting_meV": 0, "valence_spin_splitting_coefficient_α_eV_Å": 0, "conduction_spin_splitting_meV": 0, "conduction_spin_splitting_coefficient_α_eV_Å": 0}, "ground_state": {"method": "r²SCAN", "program": "dft", "energy_above_hull_meV_per_atom": 26, "magnetic_order": "none"}, "notes_on_the_results": {"notes": ["Without the coupling, neither edge is a threefold level that lies clear of the other bands, so no split-off energy is given."]}, "run_times": {"this_property": ["r²SCAN+SOC single point with band energies (12 atoms, 4×4×4 k-mesh, with a search for the band edges over many further k-points): 10 s on 16 vCPUs (AMD EPYC)."]}}